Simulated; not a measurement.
{"formula": "SiO2", "space_group": "P6/mcc", "property": "band gap", "method": {"name": "HSE06, without phonons or spin–orbit coupling, but for the values that name the coupling", "program": "dft"}, "caution": "The crystal's structure or ground state is in some doubt; see the notes after the results.", "values": {"band_gap_eV": 7.4, "gap_type": "direct", "valence_top_at": "Γ", "conduction_bottom_at": "Γ", "least_direct_gap_eV": 7.4, "band_gap_with_spin_orbit_eV": 7.4}, "measured": ["Measured on SiO2 (quartz, P3121): band gap 9.0 eV (approximate).", "Measured on SiO2 (phase not stated): band gap 9.0 eV (indirect).", "Measured on SiO2 (P42/mnm): optical gap 8.75 eV (single crystal, 290 K, optical absorption threshold)."], "structure": {"cell": {"a": 13.808, "c": 8.553}, "sites": [["Si", "24m", 0.1229, 0.4558, 0.1874], ["O", "12j", 0.3669, 0, 0.25], ["O", "12k", 0.2096, 0.4192, 0.25], ["O", "12k", 0.4202, 0.8404, 0.25], ["O", "12l", 0.1223, 0.4564, 0]], "relaxed_in": "r²SCAN", "starting_structure": "a calculated one from the Materials Project"}, "ground_state": {"method": "r²SCAN", "program": "dft", "energy_above_hull_meV_per_atom": 21, "band_gap_eV": 6.32, "magnetic_order": "none"}, "notes_on_the_results": {"notes": ["Spin–orbit coupling doesn't change the gap in r²SCAN on this structure, and so is taken not to change HSE06's.", "The remaining notes are on the crystal's structure and ground state.", "The crystal lies 21 meV per atom above another structure of this formula, a measured one (COD 9005017) in space group P3_221."], "on_the_method": {"known_error": "In our tests on 19 crystals other than halides to which it gave over 6 eV, HSE06 missed the measured gap, mostly an edge of absorption, by 0.65 eV on average, and was usually too narrow."}}, "run_times": {"this_property": ["HSE06 single point with band energies (72 atoms, 2×2×2 k-mesh, bands at 2 k-points): 48 s on 32 vCPUs (AMD EPYC).", "r²SCAN+SOC single point with band energies (72 atoms, 12 k-points, with a search for the band edges over many further k-points): 58 s on 16 vCPUs (AMD EPYC).", "Together these used 41 vCPU-minutes.", "Of these, the runs added for a study of the band edges with spin–orbit coupling (methods run: r²SCAN+SOC) used 15 vCPU-minutes.", "A calculation may also rest on runs that weren't added for it."]}}